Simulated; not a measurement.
{"formula": "PtP2S6", "space_group": "C2", "property": "electronic permittivity and Born charges", "method": {"name": "HSE06 perturbation theory, with the ions held, on the structure from r²SCAN+rVV10", "program": "dft", "known_error": "In our tests of HSE06 on 19 crystals without moments, the electronic permittivity was typically 2% from the measured one, and at worst 35% too low."}, "notes": ["The indices and the reflectance, at normal incidence, hold well below the gap and above the vibrations, and the polarisability is by Clausius and Mossotti's relation. A single permittivity is a mean over directions, and the single index and the reflectance follow from the mean electronic permittivity. The principal indices are listed lowest first, and the birefringence is their spread.", "Tensors have x along a and y in the plane of a and b, and a Born tensor is that of the atom at its site's listed position, with a row for each direction of the field. An element's sites are numbered in the structure's order.", "The structure's stability wasn't tested in HSE06.", "The values leave out spin–orbit coupling.", "The remaining notes are on the crystal's structure and ground state.", "The gap in r²SCAN+rVV10 is typically 20 to 30% too narrow, by our tests."], "caution": "Some of these results are doubtful; see the notes after them.", "structure": {"cell": {"a": 5.784, "b": 10.016, "c": 6.705, "beta": 106.22}, "sites": [["Pt", "2a", 0, 0, 0], ["P", "4c", 0.0548, 0.6667, 0.1679], ["S", "4c", 0.2378, 0.8411, 0.2447], ["S", "4c", 0.2372, 0.1596, 0.2427], ["S", "4c", 0.2398, -0.0002, 0.7568]], "relaxed_in": "r²SCAN+rVV10", "starting_structure": "a calculated one from the Alexandria database"}, "values": {"electronic_permittivity": 7.41, "refractive_index": 2.72, "principal_refractive_indices": [2.2, 2.945, 2.954], "birefringence": 0.754, "reflectance_below_the_gap": 0.214, "electronic_polarisability_Å3_per_formula_unit": 30.3, "electronic_permittivity_tensor": [[8.67, 0, -0.07], [0, 8.73, 0], [-0.07, 0, 4.84]], "born_charges_e": [{"site": "Pt", "mean": 0.67, "tensor": [[0.72, 0, 0.03], [0, 0.69, 0], [-0.02, 0, 0.59]]}, {"site": "P", "mean": 1.98, "tensor": [[2.76, -1.55, -0.03], [1.49, 2.74, -0.06], [-0.06, 0.02, 0.42]]}, {"site": "S1", "mean": -0.78, "tensor": [[-0.35, 0.62, -0.63], [-0.26, -1.74, 0.37], [-0.14, 0.25, -0.26]]}, {"site": "S2", "mean": -0.79, "tensor": [[-1.23, -0.23, 0.05], [-1.08, -0.82, -0.72], [-0.09, -0.26, -0.32]]}, {"site": "S3", "mean": -0.74, "tensor": [[-1.54, -0.94, 0.6], [-0.05, -0.53, -0.34], [0.31, 0.01, -0.14]]}]}, "ground_state": {"method": "r²SCAN+rVV10", "program": "dft", "energy_above_hull_meV_per_atom": 8, "magnetic_order": "none"}, "notes_on_the_results": {"notes": ["Light that passes straight through the layers has indices of 2.945 and 2.954, which differ by 0.009.", "Where the gap without exact exchange is narrow or closed, as it is here, HSE06's electronic permittivity can be far off."]}, "run_times": {"this_property": ["HSE06 single point (9 atoms, 48 k-points): 17 s on 16 vCPUs (AMD EPYC).", "HSE06 DFPT permittivity and Born charges with their ground state (9 atoms, 48 k-points, further k-points of its own for the field's response): 82 s on 16 vCPUs (AMD EPYC).", "Together these used 26 vCPU-minutes."]}}